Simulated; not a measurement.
{"material": "amorphous Sb₅₅Te₄₅", "family": "selector and phase-change alloys", "design": {"base": "Sb", "second": "Te", "second_percent": 45, "third": null, "third_percent": 0, "fourth": null, "fourth_percent": 0}, "nominal_atomic_percent": {"Sb": 55.0, "Te": 45.0}, "method": "One cell of this glass, which learned potentials quenched from the melt and DFT then relaxed. One cell's values scatter about the glass's. The melts were cooled under a load, which was chosen to bring six trial glasses near their measured densities. So fast a quench leaves more disorder than a real glass has, and the composition may really crystallise or unmix. VASP then calculated the cells in r²SCAN+rVV10 at one k-point, without spin. A cell counts as relaxed if no force is over 0.15 eV/Å. A learned potential proposes how the ions follow a strain or a field, and directions in which it slides are pinned. That can leave one cell's modulus a fifth too high. The moduli are Voigt's averages, an upper bound. Neighbours are counted within 0.4 Å of the sum of their covalent radii but not across four-membered rings, and their means are over the atoms. The mean bond length averages each kind of bond's median. The formation energy is from the elements' crystals and molecules, whose runs had their own cutoff and k-meshes, with no correction. The electrons' responses are plain r²SCAN's. The spectrum is of independent electrons on a finer mesh, with the empty bands raised by HSE06's shift. Tauc's line is fitted where α is 100,000 to 400,000 per cm. The index is at 1550 nm, from that spectrum alone. The index leaves out the defects' absorption, below the Tauc gap or under 0.25 eV in r²SCAN. A nearly gapless cell's index can be a fifth from the others'.", "check_against_measurements": {"summary": "Against measurements on chalcogenide films and glasses, this method's mean error, and its root-mean-square error in a change, were: density 3% low and 4% (32 cases, and 1 with no value); Young's modulus 14% low and 20% (32 cases); index 7% high and 11% (18 cases); dielectric constant κ 4% high and 24% (8 cases, and 2 with no value); Tauc gap 22% low and 29% (27 cases). Over amorphous materials of all sorts, they were 1% high and 2% for 50 bond lengths, and 1% high and 13% for 53 coordination numbers. Between like materials the Tauc gap did no better than predicting no change. There were too few cases to judge dielectric constant κ. No formation energy or thermal conductivity was compared.", "properties": {"density": {"bar": "met", "least_change_taken_as_resolved": "10%"}, "Young's modulus": {"bar": "missed, with an error in a change of 20%, against a bar of 13% and 44% for predicting no change", "least_change_taken_as_resolved": "22%"}, "refractive index": {"bar": "missed, with an error in a change of 11%, against a bar of 3.5% and 22% for predicting no change", "least_change_taken_as_resolved": "13%"}, "mean bond length": {"bar": "missed, with an error in a change of 2.7% among films, against a bar of 2% and 22% for predicting no change", "least_change_taken_as_resolved": "4%"}, "mean coordination number": {"bar": "missed, with an error in a change of 13% (15% among films), against a bar of 10% and 69% for predicting no change", "least_change_taken_as_resolved": "17%"}}, "failed": {"Tauc gap, between like materials": "an error in a change of 29%, against a bar of 9% and 24% for predicting no change"}}, "atoms_in_the_cell": {"Sb": 56, "Te": 46}, "density_g_per_cm3": 5.959, "youngs_modulus_gpa": 24.768, "mean_coordination": 2.765, "mean_bond_length_angstrom": 2.916, "formation_energy_ev_per_atom": 0.042, "bulk_modulus_gpa": 20.069, "shear_modulus_gpa": 9.568, "failures": [], "structure_from_the_learned_potential": {"cubic_cell_side_angstrom": 14.993, "positions_angstrom": {"Sb": [[10.236, 6.834, 11.695], [4.743, 12.862, 8.719], [0.195, 2.098, 14.788], [1.795, 3.056, 4.927], [6.04, 3.366, 5.986], [9.611, 9.129, 0.048], [10.403, 5.888, 2.065], [6.307, 7.809, 12.823], [6.795, 6.334, 1.903], [6.969, 12.693, 2.308], [12.976, 7.296, 12.523], [12.848, 9.927, 2.231], [1.359, 13.899, 6.528], [0.569, 12.764, 1.529], [8.423, 6.505, 14.325], [7.984, 1.128, 8.645], [4.573, 10.346, 14.803], [3.532, 10.208, 9.166], [7.348, 10.948, 0.098], [8.938, 12.591, 13.354], [6.997, 3.416, 1.53], [2.37, 11.511, 3.347], [0.793, 10.9, 12.879], [1.454, 7.618, 9.871], [3.027, 3.422, 2.327], [9.675, 4.801, 7.056], [9.431, 12.457, 5.916], [0.295, 6.61, 2.252], [9.53, 7.781, 8.975], [6.958, 8.699, 10.112], [11.414, 11.778, 14.864], [0.298, 11.327, 5.455], [10.408, 3.955, 11.346], [0.484, 1.685, 8.329], [5.37, 0.854, 7.491], [5.31, 11.806, 5.814], [2.077, 4.095, 8.392], [2.881, 7.59, 3.144], [10.753, 0.957, 13.852], [9.662, 8.364, 5.708], [4.626, 2.339, 14.291], [14.464, 4.687, 4.311], [2.225, 2.143, 12.629], [2.401, 14.193, 9.868], [12.88, 6.966, 7.544], [10.028, 9.537, 2.982], [8.75, 2.218, 5.865], [11.573, 0.587, 7.961], [11.332, 3.522, 0.71], [13.324, 2.544, 6.666], [5.571, 7.861, 6.178], [6.756, 12.265, 10.729], [13.647, 14.087, 11.214], [6.055, 3.182, 11.896], [10.914, 10.369, 9.25], [5.605, 14.634, 13.888]], "Te": [[7.885, 3.951, 9.266], [11.805, 10.283, 6.498], [12.909, 10.611, 12.553], [1.057, 11.535, 9.731], [13.369, 2.635, 2.466], [7.655, 6.066, 5.204], [0.544, 6.409, 6.783], [9.851, 12.341, 2.71], [7.151, 14.15, 5.369], [2.661, 14.32, 12.69], [9.324, 3.025, 3.092], [4.204, 6.662, 0.812], [0.765, 10.027, 0.727], [12.293, 4.457, 8.795], [1.298, 4.656, 14.983], [13.425, 13.476, 8.446], [12.301, 7.492, 0.501], [11.148, 14.675, 5.366], [9.288, 12.789, 8.769], [3.929, 2.099, 9.748], [12.66, 14.392, 0.201], [2.977, 9.815, 6.402], [0.974, 5.007, 10.821], [4.372, 11.26, 12.145], [11.521, 6.152, 4.77], [4.634, 5.676, 12.203], [3.6, 5.615, 5.025], [8.474, 3.548, 13.514], [13.721, 8.538, 9.823], [8.355, 0.018, 0.3], [10.832, 14.47, 11.387], [1.67, 8.236, 12.67], [9.321, 9.979, 12.044], [6.085, 10.239, 3.427], [12.748, 4.27, 13.237], [14.213, 1.891, 10.847], [4.014, 12.898, 0.931], [7.374, 10.004, 7.108], [14.932, 0.674, 4.775], [5.419, 2.033, 3.534], [7.079, 0.122, 11.342], [2.128, 0.854, 1.476], [13.463, 12.582, 3.508], [3.451, 13.859, 4.568], [5.188, 6.785, 8.764], [14.3, 8.555, 4.239]]}}, "structure_relaxed_by_dft": {"cubic_cell_side_angstrom": 15.234, "positions_angstrom": {"Sb": [[10.35, 7.176, 12.108], [4.832, 13.095, 8.78], [0.321, 1.909, 14.954], [1.819, 3.095, 4.987], [6.204, 3.291, 5.956], [9.516, 9.371, 15.079], [10.63, 6.218, 1.996], [6.444, 7.818, 12.968], [6.58, 6.369, 2.029], [7.138, 12.847, 2.524], [13.18, 7.666, 12.682], [13.054, 10.062, 2.167], [1.488, 14.232, 6.518], [0.645, 12.883, 1.652], [8.36, 6.669, 14.916], [7.985, 1.008, 8.731], [4.794, 10.468, 14.813], [3.515, 10.491, 9.295], [7.475, 11.332, 0.119], [9.089, 13.072, 13.664], [6.982, 3.461, 1.61], [2.341, 11.566, 3.576], [0.668, 11.035, 13.056], [1.51, 7.792, 9.905], [2.974, 3.398, 2.281], [9.722, 4.901, 7.102], [9.699, 12.604, 6.08], [0.342, 6.761, 2.459], [9.732, 7.893, 9.355], [7.053, 8.762, 10.205], [11.512, 11.971, 15.085], [0.316, 11.65, 5.632], [10.621, 4.267, 11.694], [0.328, 1.719, 8.524], [5.386, 0.847, 7.441], [5.532, 11.883, 5.98], [2.102, 4.046, 8.367], [2.945, 7.704, 3.311], [10.974, 1.034, 14.32], [9.978, 8.447, 5.643], [4.763, 2.236, 14.533], [14.744, 4.768, 4.454], [2.34, 2.295, 12.905], [2.501, 14.522, 9.813], [13.241, 6.968, 7.575], [10.212, 9.554, 2.912], [8.963, 2.352, 5.837], [11.662, 0.635, 8.098], [11.559, 3.714, 0.823], [13.385, 2.764, 6.996], [5.709, 7.91, 6.276], [6.885, 12.457, 10.765], [13.719, 14.491, 11.553], [6.245, 3.151, 12.154], [11.159, 10.516, 9.425], [5.244, 14.649, 13.928]], "Te": [[7.994, 3.828, 9.246], [12.02, 10.451, 6.72], [13.007, 10.696, 12.655], [1.076, 11.842, 9.767], [13.558, 2.767, 2.49], [7.858, 6.17, 5.258], [0.676, 6.507, 6.86], [9.999, 12.384, 2.834], [7.351, 14.235, 5.545], [2.604, 14.651, 12.714], [9.357, 2.958, 3.091], [4.04, 6.709, 0.87], [0.751, 10.218, 0.615], [12.639, 4.644, 9.108], [1.127, 4.564, 0.169], [13.545, 13.871, 8.776], [12.673, 7.609, 0.514], [11.567, 14.734, 5.558], [9.456, 12.872, 8.961], [4.053, 2.108, 9.718], [12.933, 14.414, 0.059], [3.133, 9.931, 6.521], [1.256, 5.195, 10.847], [4.46, 11.579, 12.282], [11.693, 6.135, 4.739], [4.802, 5.613, 12.584], [3.794, 5.701, 5.065], [8.669, 3.6, 13.732], [13.941, 8.6, 9.859], [8.714, 0.022, 0.431], [10.92, 14.989, 11.68], [1.605, 8.41, 12.747], [9.069, 10.36, 12.272], [6.195, 10.411, 3.518], [12.894, 4.435, 13.569], [14.51, 1.991, 11.138], [4.061, 12.983, 0.794], [7.584, 10.05, 7.172], [15.167, 0.805, 4.945], [5.462, 1.967, 3.531], [7.148, 0.118, 11.378], [2.164, 0.768, 1.545], [13.754, 12.759, 3.623], [3.564, 13.939, 4.614], [5.31, 6.856, 8.86], [14.561, 8.792, 4.234]]}}, "run_times": ["melt and quench on a learned NEP in LAMMPS, and an anneal on PET-MAD-S 1.6, 6 runs (98 to 102 atoms): 1,065 to 1,682 s each on 4 vCPUs (AMD EPYC, Intel Xeon).", "r²SCAN+rVV10 relaxation in VASP, 6 runs (98 to 102 atoms): 695 to 2,007 s each on 16 vCPUs (AMD EPYC, Intel Xeon).", "a step, with no result, 4 runs: 113 to 16,824 s each on 16 vCPUs (AMD EPYC, Intel Xeon).", "r²SCAN+rVV10 elastic constants in VASP, 6 runs (98 to 102 atoms): 884 to 3,584 s each on 16 vCPUs (AMD EPYC, Intel Xeon).", "HSE06 levels in VASP, 4 runs (98 to 102 atoms): 160 to 398 s each on 16 vCPUs (AMD EPYC, Intel Xeon).", "r²SCAN optical spectrum in VASP, 4 runs (98 to 102 atoms): 417 to 1,102 s each on 16 vCPUs (AMD EPYC, Intel Xeon)."]}